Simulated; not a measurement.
{"formula": "NiCu3Al2", "space_group": "Cmmm", "property": "plasma frequency and Fermi velocity", "method": {"name": "r²SCAN", "program": "The DFT code and BoltzTraP2 26.3.1", "known_error": "In our tests on 28 metals, its plasma frequencies missed the measured ones by 13% in the median and were mostly too high, most of all in the magnets Fe and FeSn, at 1.7 and 2.6 times the measured."}, "notes": ["BoltzTraP2 interpolated the bands from 8467 irreducible k-points. The sums over the Fermi surface are at 300 K, without spin–orbit coupling. The plasma frequency is Drude's, unscreened. All electrons are taken to have one mean free path λ, which isn't calculated. Correlations that make electrons heavier are left out."], "values": {"plasma_frequency_eV": 7.21, "rms_fermi_velocity_1e5_m_per_s": 8.38, "resistivity_times_mean_free_path_1e-16_ohm_m2": 8.12, "lowest_plasma_frequency_eV": 6.94, "highest_plasma_frequency_eV": 7.46, "resistivity_times_mean_free_path_along_best_axis_1e-16_ohm_m2": 7.9, "resistivity_times_mean_free_path_along_worst_axis_1e-16_ohm_m2": 8.33}, "structure": {"cell": {"a": 3.828, "b": 11.252, "c": 3.368}, "sites": [["Ni", "2a", 0, 0, 0], ["Cu", "2c", 0.5, 0, 0.5], ["Cu", "4i", 0, 0.3324, 0], ["Al", "4j", 0, 0.1561, 0.5]], "relaxed_in": "r²SCAN", "starting_structure": "a calculated one from the Alexandria database"}, "ground_state": {"method": "r²SCAN", "program": "dft", "energy_above_hull_meV_per_atom": 88, "magnetic_order": "none"}, "notes_on_the_results": {"notes": ["The plasma frequency is 7.46 eV along c, 7.21 along b and 6.94 along a, with a root mean square of 7.21. On their own k-mesh, these sums have 0.34 states per eV and atom at the Fermi level.", "The resistivity times λ is 7.90 × 10⁻¹⁶ Ω m² along c, 8.15 along a and 8.33 along b, with a harmonic mean of 8.12."]}, "run_times": {"this_property": ["r²SCAN single point with band energies, 6 runs (6 atoms, 600 k-points): from 16 s to 41 s (both of those: bands at 320 k-points) on 4 vCPUs (Intel Xeon), summing to 2.6 min.", "r²SCAN single point with band energies, 9 runs (6 atoms, 600 k-points): from 6 s (bands at 1,411 k-points) to 26 s (bands at 1,463 k-points) on 16 vCPUs, summing to 2.0 min.", "BoltzTraP2, band interpolation and Boltzmann transport, 4 runs (6 atoms, 4 bands): from 8 s (432 irreducible k-points) to 70 s (2,926 irreducible k-points) on 4 vCPUs (AMD EPYC), summing to 1.7 min.", "BoltzTraP2, band interpolation and Boltzmann transport (6 atoms, 4 bands, 8,467 irreducible k-points): 4.2 min on 32 vCPUs (Intel Xeon).", "Together these used 3.0 vCPU-hours."]}}